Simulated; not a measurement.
{"formula": "V4Si2C", "space_group": "Pbam", "property": "Bader charges", "method": {"name": "r²SCAN, with Bader's analysis of the density", "program": "our DFT code", "known_error": "In our tests on over 100 crystals, our DFT code's and VASP's mean charges of an element differed by 0.01 e in the median, and by about 0.3 e at most, in perchlorates, where our DFT code's match a calculation with all the electrons."}, "notes": ["Sites are numbered by element in the order of the structure's list, and are given only where an element's atoms differ by 0.05 e or more.", "A Bader charge is not an oxidation state: in a salt it's usually smaller, and in an alloy it also counts how the atoms share the space.", "Our own script averages the atoms' charges, and gives any maximum of the density on a bond between two like atoms of a non-metal or metalloid to those atoms.", "Electrons between the atoms, as in an electride, count as an atom's unless the density has a maximum there."], "values": {"mean_charges_e": {"V": 0.97, "Si": -1.01, "C": -1.85}, "charges_of_unlike_sites_e": {"V1": 1.04, "V2": 0.89}, "mean_basin_volumes_Å3": {"V": 10.1, "Si": 17.2, "C": 10.7}}, "structure": {"cell": {"a": 6.483, "b": 8.965, "c": 2.941}, "sites": [["V", "4g", 0.1806, 0.0798, 0], ["V", "4h", 0.1404, 0.7999, 0.5], ["Si", "4g", 0.0643, 0.3659, 0], ["C", "2b", 0, 0, 0.5]], "relaxed_in": "r²SCAN", "starting_structure": "a calculated one from the Alexandria database"}, "ground_state": {"method": "r²SCAN", "program": "our DFT code", "energy_above_hull_meV_per_atom": 97, "magnetic_order": "none"}, "run_times": {"this_property": ["Our DFT code, r²SCAN single point with Bader charges (14 atoms, 520 k-points): 11 s on 16 vCPUs (AMD EPYC)."]}}